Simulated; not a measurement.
{"formula": "BaTiO3", "space_group": "R3m", "property": "a dopant's or impurity's charge states, levels and formation energy", "of": {"defect": "K on Ti's site"}, "series": ["Guests on Ti's site in BaTiO3 (R3m)", "K on Ti's site in different crystals"], "results": {"r²SCAN": {"method": {"name": "r²SCAN supercell at one k-point, searched from several starting structures in PBEsol, corrected for its size, and set against HSE06's band edges, with the energies of the states that are stable or nearly so from a larger supercell of 130 atoms", "program": "VASP 6.6.1 for the supercells and the alignment of the band edges, and our DFT code for the host's permittivities, gap in HSE06 and competing phases, with our own scripts for the search, the relaxations and the size correction", "known_error": "As it's run here, against 16 measured levels of s and p elements on a site (12 in Si or Ge), this method was 0.09 eV off on average, or 7% of the gap (34% at worst), where guessing mid-gap is 31% off. That passed our mark. It gave no value for 2 more. The tests of the method as it's run here weren't blind: the calculation, and our rules for which values count, were refined after results on those cases had been seen, though nothing was fitted to them. Formation energies were checked only for 8 interstitial 3d metals in Si, and were 0.43 eV (16%) from measured ones on average, and mostly too low.", "formation_energies": "They are VASP's, all raised by 0.07 eV, which is our DFT code's difference from it on single points at a charge of −3, each with its own elements. That is because VASP's PAW files here are lighter. At a charge of −1 the shifted energy still lies about 0.18 eV above our DFT code's."}, "values": {"host_band_gap_in_HSE06_eV": 3.96, "stable_charges": [1, -1, -3], "further_charges_may_be_stable": true, "transition_levels": [{"charges": "+1/-1", "above_valence_band_eV": 0.98, "below_conduction_band_eV": 2.98}, {"charges": "-1/-3", "above_valence_band_eV": 1.24, "below_conduction_band_eV": 2.72}], "formation_energy_with_fermi_level_at_valence_band_top_eV": {"+1": 3.49, "-1": 5.44, "-3": 7.92}, "formation_energy_with_fermi_level_in_mid_gap_eV": 1.98, "growth_for_these_energies": {"favours_the_defect": "most", "chemical_potentials_from_elements_at_0_K_eV": {"K": -1.88, "Ti": -8.9}, "in_equilibrium_with": ["O₂ gas at 1000 K and 1 bar", "solid K₂TiO₃ from the Materials Project", "solid Ba₂TiO₄ from the Materials Project"]}}, "bader_charges": {"method": "Bader's partition of r²SCAN's density in our DFT code, on VASP's structures and spins, in units of e. They are usually much smaller than formal charges.", "by_the_cell's_charge": {"+1": {"guest": 0.81, "atom_that_it_replaces": 2.3, "nearest_neighbours": [{"element": "O", "count": 6, "mean_charge": -1.05, "in_the_perfect_crystal": -1.29}]}, "−1": {"guest": 0.79, "atom_that_it_replaces": 2.3, "nearest_neighbours": [{"element": "O", "count": 6, "mean_charge": -1.15, "in_the_perfect_crystal": -1.29}]}, "−3": {"guest": 0.76, "atom_that_it_replaces": 2.3, "nearest_neighbours": [{"element": "O", "count": 6, "mean_charge": -1.25, "in_the_perfect_crystal": -1.29}]}}}, "second_code": {"method": "Our DFT code repeated the stable states in r²SCAN as single points on VASP's structures and spins, with its own PAW files and its own energies of the elements. It then searched each for a lower electronic state, with the spin free and the atoms held. The structures, the band edges, any change in a larger supercell and any hydrogen-like estimate are taken from the first calculation, so those aren't checked.", "levels_above_valence_band": {"(−1/−3)": {"VASP_eV": 1.24, "dft_eV": 1.33, "difference_as_percent_of_the_gap": 2.3}}, "formation_energy_from_the_elements_in_mid_gap": {"VASP_eV": 8.93, "dft_eV": 9.0, "difference_as_percent": 0.8}, "search_by_charge": {"+1": "It found no state more than 0.05 eV lower.", "−1": "It found no state more than 0.05 eV lower.", "−3": "It found no state more than 0.05 eV lower."}}}, "HSE06": {"method": {"name": "HSE06 supercell at one k-point, with the atoms relaxed from where r²SCAN left them after a search in PBEsol, and corrected for its size, with r²SCAN's changes of energy in a larger supercell of 130 atoms", "program": "Our DFT code, after the semilocal runs in VASP 6.6.1, with our own scripts for the search, the relaxations and the size correction", "known_error": "As it's run here, against 18 measured levels of s and p elements on a site (13 in Si or Ge), this method was 0.08 eV off on average, or 9% of the gap (36% at worst), and mostly too high, where guessing mid-gap is 32% off. That passed our mark. The tests of the method as it's run here weren't blind: the calculation, and our rules for which values count, were refined after results on those cases had been seen, though nothing was fitted to them."}, "values": {"host_band_gap_eV": 4.16, "stable_charges": null, "transition_levels": [{"charges": "+1/-1", "above_valence_band_eV": null, "below_conduction_band_eV": null}, {"charges": "-1/-3", "above_valence_band_eV": 1.44, "below_conduction_band_eV": 2.72}]}}, "DD-RSH-CAM": {"method": {"name": "DD-RSH-CAM supercell at one k-point, with the atoms relaxed from where r²SCAN left them after a search in PBEsol, and corrected for its size, with r²SCAN's changes of energy in a larger supercell of 130 atoms", "program": "Our DFT code, after the semilocal runs in VASP 6.6.1, with our own scripts for the search, the relaxations and the size correction", "known_error": "As it's run here, against 16 measured levels of s and p elements on a site (13 in Si or Ge), this method was 0.10 eV off on average, or 10% of the gap (42% at worst), and mostly too high, where guessing mid-gap is 31% off. That passed our mark. It gave no value for 2 more. The tests of the method as it's run here weren't blind: the calculation, and our rules for which values count, were refined after results on those cases had been seen, though nothing was fitted to them."}, "values": {"host_band_gap_eV": 5.19, "stable_charges": null, "transition_levels": [{"charges": "+1/-1", "above_valence_band_eV": null, "below_conduction_band_eV": null}, {"charges": "-1/-3", "above_valence_band_eV": 2.02, "below_conduction_band_eV": 3.17}]}}}, "formation_energy_from_the_elements_in_mid_gap": {"about": "The guest comes from its element at 0 K, and any atom that it replaces returns to its own, so no compound limits their chemical potentials. The Fermi level is in the middle of HSE06's gap, and each method has its own lowest charge there. The elements have r²SCAN's structures and magnetic orders in each method, but for weak moments and moves worth under 0.05 eV, and any change that r²SCAN found in a larger supercell is added in each. Unless it's noted otherwise, the r²SCAN and rev-vdW-DF2 values are VASP's, shifted by our DFT code's difference from it on single points in r²SCAN. The HSE06 value comes from the same code and supercells as its levels, with no dispersion forces. The rev-vdW-DF2 value comes from single points in VASP on r²SCAN's structures and spins, at each charge within 0.5 eV of the lowest in r²SCAN. HSE06's and rev-vdW-DF2's formation energies haven't been checked against measurements. HSE06's value rests on elemental Ti, and a hybrid is poorly suited to a metal with partly filled d bands.", "r²SCAN": {"program": "VASP, shifted towards our DFT code", "charge": -3, "energy_eV": 9.0}, "HSE06": {"program": "our DFT code", "charge": -3, "energy_eV": 8.77, "by_charge_with_fermi_level_at_valence_band_top_eV": {"−1": 12.12, "−3": 15.01}}, "rev-vdW-DF2": {"program": "VASP, shifted towards our DFT code", "charge": -3, "energy_eV": 8.55}, "agreement": {"on_the_sign": "they agree", "spread_eV": 0.45, "spread_as_percent_of_the_mean_size": 5}}, "explaining_quantities": {"about": "These are for the first supercell, and the charges that came out stable, except those whose energy is only an estimate. Each functional relaxes from the last one's structure, and stops once it's predicted to gain under 8 meV more (16 in r²SCAN, after its first step), so distances may be a few hundredths of an Å off its own minimum, or still the last one's. One k-point can split bonds that should be equal, by as much as 6% for a soft centre in a narrow gap, and so a splitting of that size doesn't show a real distortion. A guest's move off its site may be false too. Orbitals are Kohn–Sham ones at the supercell's one k-point, which misses the band edges, and count from that functional's own valence-band top with no correction for the cell's charge, so they aren't transition levels. The nearest atoms needn't all be bonded.", "host_band_edges_on_r²SCAN's_structure_with_the_mean_potentials_aligned": {"r²SCAN": {"valence_band_top_eV": 0.0, "conduction_band_bottom_eV": 2.83}, "HSE06": {"valence_band_top_eV": -0.73, "conduction_band_bottom_eV": 3.23}}, "host_static_permittivity_in_r²SCAN_principal_values": [23.8, 46.5, 46.5], "r²SCAN": {"moments_and_shares": "within VASP's atomic spheres", "nearest_atoms_of_the_replaced_atom_Å": {"O": [1.89, 1.89, 1.9, 2.13, 2.14, 2.14]}, "by_charge": {"+1": {"nearest_atoms_Å": {"O": [2.34, 2.35, 2.45, 2.49, 2.56, 2.57]}, "guest_off_its_site_Å": 0.51, "largest_move_of_a_host_atom_Å": 1.17, "the_cell's_moment_μB": 0, "highest_filled_orbital": {"eV": -0.06, "percent_on_the_guest": 0}, "lowest_empty_orbital": {"eV": 2.92, "percent_on_the_guest": 0}}, "-1": {"nearest_atoms_Å": {"O": [2.34, 2.35, 2.35, 2.44, 2.69]}, "guest_off_its_site_Å": 0.47, "largest_move_of_a_host_atom_Å": 1.3, "the_cell's_moment_μB": 0, "highest_filled_orbital": {"eV": -0.07, "percent_on_the_guest": 0}, "lowest_empty_orbital": {"eV": 3.02, "percent_on_the_guest": 0}}, "-3": {"nearest_atoms_Å": {"O": [2.3, 2.3, 2.31, 2.32, 2.32, 2.33]}, "guest_off_its_site_Å": 0.09, "largest_move_of_a_host_atom_Å": 0.37, "the_cell's_moment_μB": 0, "highest_filled_orbital": {"eV": -0.13, "percent_on_the_guest": 0}, "lowest_empty_orbital": {"eV": 3.02, "percent_on_the_guest": 0}}}}, "HSE06": {"moments_and_shares": "Hirshfeld's and Voronoi's, in our DFT code", "nearest_atoms_of_the_replaced_atom_Å": {"O": [1.85, 1.85, 1.86, 2.18, 2.19, 2.19]}, "by_charge": {"+1": {"is_settled": false, "nearest_atoms_Å": {"O": [2.47, 2.51, 2.57, 2.61]}, "guest_off_its_site_Å": 0.52, "largest_move_of_a_host_atom_Å": 1.18, "the_cell's_moment_μB": 0, "highest_filled_orbital": {"eV": -0.08, "percent_on_the_guest": 0}, "lowest_empty_orbital": {"eV": 4.34, "percent_on_the_guest": 0}}, "-1": {"is_settled": false, "nearest_atoms_Å": {"O": [2.37, 2.37, 2.47, 2.69]}, "guest_off_its_site_Å": 0.44, "largest_move_of_a_host_atom_Å": 1.31, "the_cell's_moment_μB": 0, "highest_filled_orbital": {"eV": -0.08, "percent_on_the_guest": 0}, "lowest_empty_orbital": {"eV": 4.43, "percent_on_the_guest": 0}}, "-3": {"is_settled": false, "nearest_atoms_Å": {"O": [2.32, 2.32, 2.32, 2.34, 2.34, 2.35]}, "guest_off_its_site_Å": 0.12, "largest_move_of_a_host_atom_Å": 0.41, "the_cell's_moment_μB": 0, "highest_filled_orbital": {"eV": -0.16, "percent_on_the_guest": 0}, "lowest_empty_orbital": {"eV": 4.39, "percent_on_the_guest": 0}}}}, "DD-RSH-CAM": {"moments_and_shares": "Hirshfeld's and Voronoi's, in our DFT code", "nearest_atoms_of_the_replaced_atom_Å": {"O": [1.84, 1.84, 1.85, 2.19, 2.2, 2.2]}, "by_charge": {"+1": {"is_settled": false, "nearest_atoms_Å": {"O": [2.37, 2.47, 2.54, 2.55, 2.63]}, "guest_off_its_site_Å": 0.48, "largest_move_of_a_host_atom_Å": 1.17, "the_cell's_moment_μB": 0, "highest_filled_orbital": {"eV": -0.08, "percent_on_the_guest": 0}, "lowest_empty_orbital": {"eV": 5.38, "percent_on_the_guest": 0}}, "-1": {"is_settled": false, "nearest_atoms_Å": {"O": [2.37, 2.37, 2.38, 2.5, 2.66]}, "guest_off_its_site_Å": 0.4, "largest_move_of_a_host_atom_Å": 1.29, "the_cell's_moment_μB": 0, "highest_filled_orbital": {"eV": -0.08, "percent_on_the_guest": 0}, "lowest_empty_orbital": {"eV": 5.47, "percent_on_the_guest": 0}}, "-3": {"is_settled": false, "nearest_atoms_Å": {"O": [2.34, 2.33, 2.34, 2.34, 2.34]}, "guest_off_its_site_Å": 0.14, "largest_move_of_a_host_atom_Å": 0.43, "the_cell's_moment_μB": 0, "highest_filled_orbital": {"eV": -0.16, "percent_on_the_guest": 0}, "lowest_empty_orbital": {"eV": 5.43, "percent_on_the_guest": 0}}}}}, "structure": {"host": {"relaxed_in": "r²SCAN", "relaxed_by": "our DFT code", "cell": {"a": 5.68, "c": 6.994}, "sites": [["Ba", "3a", 0, 0, 0], ["Ti", "3a", 0, 0, 0.4865], ["O", "9b", 0.1634, 0.8366, 0.3496]], "starting_structure": "a measured one from the Crystallography Open Database"}, "defect_in_r²SCAN": {"supercell_vectors_Å": [[-5.68, 6.558, -4.663], [2.84, 8.198, 4.663], [5.68, 6.558, -4.663]], "the_16_nearest_atoms_from_the_guest_by_charge_Å": {"+1": [["O", -1.32, -1.24, -1.47], ["O", 1.88, 0.66, 1.24], ["O", 0.32, -2.13, 1.18], ["O", -0.37, 2.22, -1.06], ["O", 1.8, -1.15, -1.4], ["O", -1.57, -0.03, 2.03], ["Ba", 0.4, 3.05, 1.21], ["Ba", -2.73, 1.28, -1.39], ["Ba", -2.58, -2.08, 0.92], ["Ba", 0.46, -0.36, 3.47], ["Ba", 3.12, 1.27, -1.27], ["Ba", 0.28, -0.35, -3.66], ["Ba", 3.02, -1.92, 1.0], ["Ba", 0.26, -3.5, -1.25], ["Ti", -2.76, 1.5, 2.18], ["O", -2.42, 2.88, 1.02]], "-1": [["O", 1.62, -1.35, -1.01], ["O", -1.56, 0.43, 1.7], ["O", -1.6, -1.38, -1.03], ["O", 1.6, 0.49, 1.66], ["O", -0.72, 2.23, -0.67], ["O", 0.03, -2.21, 1.55], ["Ba", 2.93, 1.19, -0.9], ["Ba", 0.06, 2.89, 1.64], ["Ba", 0.0, -0.5, -3.29], ["Ba", -3.0, 1.14, -0.94], ["Ba", -2.73, -2.02, 1.37], ["Ba", 2.77, -2.03, 1.39], ["Ba", 0.01, -0.44, 3.7], ["Ti", 0.08, 2.92, -2.32], ["Ba", 0.01, -3.63, -0.89], ["O", 1.42, 1.92, -3.06]], "-3": [["O", -1.64, -0.97, -1.29], ["O", 1.65, -0.96, -1.29], ["O", 0.0, 1.92, -1.29], ["O", -1.58, 0.92, 1.43], ["O", 1.58, 0.96, 1.4], ["O", 0.02, -1.85, 1.41], ["Ba", -2.8, -1.61, 1.14], ["Ba", 0.0, -3.22, -1.16], ["Ba", 2.8, -1.6, 1.14], ["Ba", -2.79, 1.62, -1.15], ["Ba", 2.8, 1.61, -1.17], ["Ba", -0.01, 3.25, 1.14], ["Ba", 0.0, 0.0, 3.46], ["Ba", 0.0, 0.01, -3.47], ["Ti", -2.91, 1.68, 2.3], ["Ti", 2.91, 1.7, 2.29]]}}}, "notes": {"on all the methods": ["Charges from +1 to −3 were calculated, in a supercell of 60 atoms whose images lie 9.8 Å apart. There, at one mean-value k-point, away from Γ, VASP relaxed 82 defect structures with PBEsol, and then, with r²SCAN, the best at each charge that the defect held. A relaxation stops, often at its first step in the second functional, once it is predicted to gain under 4 meV more in the first or 8 meV in the second (16 after its first step), and that gain is counted. One that runs out of steps may have up to 50 meV left. The size correction (after Kumagai and Oba) uses a static permittivity of 24 to 47 by axis. Of the structures in PBEsol, 28 began from random distortions, at charges of 0, −1 and −3, and 23 of these came to no usable end. Where PBEsol left other forms near the best there, the lowest few were relaxed in r²SCAN too. Next, three in PBEsol began from the best structure of a nearby charge. Last, at +1, 16 in PBEsol began with two of the host's O atoms joined, which led to a lower state at a charge of +1. That stage, with its finds carried to nearby charges, lowered the first supercell's own state by 3.72 eV at +1 and 1.08 eV at −1. Since the first supercell's size can decide between close structures, one more of them, at a charge of −3, was relaxed in r²SCAN in a larger one too. No clearly lower state came of that.", "This K has no valence electron left to give once the defect's charge is −3, so at −1 and +1 the further holes are on the host's atoms.", "Only the nearest neighbours are listed, so longer bonds may be left out.", "Every value leaves out spin–orbit coupling, which in r²SCAN hardly changes the host's gap.", "The host was relaxed with its symmetry kept. On a coarser k-mesh that both codes took, VASP's gap with the supercell's PAW files differs from our DFT code's in HSE06 by −0.079 eV (−2.0%), and in DD-RSH-CAM by −0.089 eV (−1.8%). The conduction-band bottom is set by our DFT code's gap, so depths below it from VASP's cells would change by as much against VASP's own.", "DD-RSH-CAM's share of exact exchange comes from the electronic permittivity in r²SCAN, and wasn't made self-consistent. Fitted to the screening in the random-phase approximation on r²SCAN's bands, its inverse range is 1.46 Å⁻¹.", "The search can still miss a lower structure. In 91 settled defects of a random sample, twelve further random starting structures at each charge that they held lowered the least energy at some Fermi level by over 0.1 eV in 11, in r²SCAN's first supercell. The median of those falls was 0.4 eV (17% of the gap), and the largest 1.9 eV. Counting unstable charges too, 27 of 424 states fell by over 0.1 eV. This record's values include no such further random structures.", "To scale any error here, 0.1 eV is 2.5% of this crystal's gap in HSE06. The tests and other runs of ours that the methods' notes cite mostly used earlier builds of the programs."], "on r²SCAN": ["Aligned by the mean electrostatic potential, HSE06's valence-band top lies 0.73 eV below r²SCAN's, and its conduction-band bottom 0.41 eV above r²SCAN's, whose gap is 2.83 eV with the supercell's settings. Unless it is said below, a deep level stays put while those edges move, so its depth changes by that edge's shift.", "With r²SCAN, VASP also relaxed the states that are stable or nearly so in a larger supercell, of 130 atoms whose images lie 12.7 Å apart, and corrected them likewise. That changed their energies by −0.07 eV at +1, −0.04 eV at −1, +0.16 eV at −2 with the hole trapped and +0.22 eV at −3. The results include those changes, while the structures and the relaxation that follows a capture are the first cell's. Any other charge takes the change of the nearest one that was repeated without a trapped carrier. Counting from the valence-band top, the first cell alone gave (+1/−1) unsettled at 0.96 eV; (−1/−3) at 1.11 eV. A still larger cell might move (−1/−3) and the formation energy by up to as much again, either way.", "The level (+1/−1) is where those two charges cross, but the charge 0 may be stable between them, since its hole might trap itself in so polar a crystal, and no distortion that would trap it was calculated. The charge of +1 may not be stable at all, since the state at a charge of 0 may lie lower. The level (−1/−3) takes more than one electron at once (negative U), and there the charge −2 lies 0.42 eV higher with its hole self-trapped (and its self-interaction taken out).", "At a charge of −3, it has 6 O at 2.30 to 2.33 Å, where Ti had 6 O at 1.87 to 2.16 Å. At a charge of −1, it has 6 O at 2.34 to 2.69 Å, where Ti had 6 O at 1.87 to 2.16 Å, and lies 0.5 Å off the site, and one O atom has moved 1.3 Å away from the defect's site, and two O have formed a bond of 1.49 Å. At a charge of +1, it has 6 O at 2.34 to 2.57 Å, where Ti had 6 O at 1.87 to 2.16 Å, and lies 0.5 Å off the site, and 2 O atoms have moved 1.2 Å away from the defect's site, and two O have formed a bond of 1.49 Å.", "The following capture's numbers are only for information, and aren't settled, since one of its two states is never stable. At a charge of −2 the defect can capture an electron from the conduction-band bottom, which frees 3.14 eV. The atoms then move, by 2.6 amu^½ Å in mass-weighted distance, and give 1.36 eV to phonons, so the emission peaks at 1.79 eV. Of that relaxation, 0.38 eV is the correction for the cell's size, mostly for the ions' polarisation beyond it. The motion and its forces are only those within the cell. By the forces that set off that motion, the phonons' mean energy is 57 meV, and so the Huang–Rhys factor is 24. That makes the band 0.65 eV wide at half its height in the cold, and 0.73 eV at 300 K. The two states' parabolas cross 0.59 eV up, which is the classical barrier to capture without light. Any error in HSE06's gap passes into these energies. This capture is at the level (−2/−3), 0.82 eV above the valence-band top and 3.14 eV below the conduction-band bottom. That isn't among the levels above, since the state at a charge of −2 misses being stable by 0.42 eV where it comes nearest. In that state the hole traps itself. It is shared by two O, which close from 2.67 to 2.31 Å and hold 45% and 34% of its orbital.", "These further numbers aren't settled. A state at a charge of 0 isn't counted, since this method can't put a further, loosely held hole on the same footing as the trapped first one. If it is counted, then by r²SCAN's own states, at +1, 0, −1 and −3, without the trapped one, (0/−1) lies 0.87 eV inside the valence band.", "With the Fermi level at the valence-band top, the formation energy is 7.11 eV at a charge of −2. By these runs that charge is never stable.", "O₂ is taken as no richer than at 1000 K and 1 bar, and all else is at 0 K. With the Fermi level less than 1.32 eV below the conduction-band bottom its energy is below zero, so it would form until it had pushed the Fermi level back.", "In such a compound of Ti, HSE06's gap may be too wide as well as too narrow, and the levels' depths err with it. The edges' error also passes into the formation energies of charged states, and of those with a shallow or localised carrier.", "The chemical potentials rest on energies at 0 K in r²SCAN, by our DFT code, of the elements, the host and any competing phases, each relaxed within its symmetry and searched for lower magnetic states in small cells. Those phases were picked from lists of known and predicted crystals by earlier calculations and learned potentials' estimates, so one may have been missed. Unmeasured cells that seem to be only the host with a little of the guest weren't counted.", "Between the charges +1 and −1 this K's Bader charge changes by only 0.02 e, so the carriers that make that difference probably lie mostly on the host's atoms.", "Between the charges −1 and −3 this K's Bader charge changes by only 0.03 e, so the carriers that make that difference probably lie mostly on the host's atoms."], "on HSE06": ["Our DFT code then relaxed the perfect cell and five of the defect's structures in HSE06, on the same lattice. The perfect cell's atoms moved by up to 0.04 Å, which gained 0.23 eV, and the defect's structures were given the same moves beforehand. The valence-band top and the gap of 4.16 eV are HSE06's by our DFT code for the crystal's own cell, whose atoms were relaxed likewise, but on a k-mesh and with its symmetry kept. That widened the gap by 0.20 eV.", "At each structure's end our DFT code searched for a lower electronic state, with the net spin free. The atoms were held in that search, so it can miss a state that is lower only once they have moved. For the states that count it found none more than 0.03 eV lower.", "With r²SCAN, VASP also relaxed the states that are stable or nearly so in a larger supercell, of 130 atoms whose images lie 12.7 Å apart, and corrected them likewise. That changed their energies by −0.07 eV at +1, −0.04 eV at −1, +0.16 eV at −2 and +0.22 eV at −3. HSE06 wasn't run in that cell, and its energies at those charges are given the same changes. A still larger cell might move a level by up to as much again, either way. Any other charge takes the change of the nearest one that was repeated without a trapped carrier. Where its own hole is spread and not trapped, that state takes the change of the one without it.", "As the Fermi level rises through the gap, the defect's charge seems to go from +1 to −1, then −3. (+1/−1) isn't settled: at a charge of 0, its hole might trap itself in so polar a crystal, and no distortion that would trap it was calculated. Whatever that state's energy, the charges +1 and −1 cross 1.17 eV above the valence-band top and 2.99 eV below the conduction-band bottom, so the acceptor level is at least that deep. The charge of +1 may not be stable at all, since the state at a charge of 0 may lie lower. (−1/−3) lies 1.44 eV above the valence-band top and 2.72 eV below the conduction-band bottom. It takes more than one electron at once (negative U), and there the charge −2 lies 0.65 eV higher.", "Counting from the valence-band top, the study from r²SCAN's energies, in HSE06's gap of 3.96 eV on r²SCAN's structure, has (+1/−1) unsettled at 0.98 eV; (−1/−3) at 1.24 eV.", "At a charge of −3, it has 6 O at 2.32 to 2.35 Å, where Ti had 6 O at 1.83 to 2.22 Å.", "The defect's own relaxation in HSE06 gained 0.39 eV at +1, 0.54 eV at 0, 0.28 eV at −1, 0.22 eV at −2 and 0.20 eV at −3.", "These further numbers aren't settled. By HSE06's own states, at +1, 0, −1, −2 and −3, (0/−1) lies 0.82 eV inside the valence band.", "In such a compound of Ti, HSE06's gap may be too wide as well as too narrow, and the levels' depths err with it."], "on DD-RSH-CAM": ["Our DFT code then relaxed the perfect cell and five of the defect's structures in DD-RSH-CAM, on the same lattice. The perfect cell's atoms moved by up to 0.04 Å, which gained 0.33 eV, and the defect's structures were given the same moves beforehand. The valence-band top and the gap of 5.19 eV are DD-RSH-CAM's by our DFT code for the crystal's own cell, whose atoms were relaxed likewise, but on a k-mesh and with its symmetry kept. That widened the gap by 0.26 eV. DD-RSH-CAM's share of exact exchange falls from 100% at short range to 19% at long range, which is the inverse of the crystal's electronic permittivity, and is half way between at 0.3 Å. Where a band edge is made of d levels whose shell isn't full, DD-RSH-CAM's gap can be far too wide: by 1 to 3 eV in the monoxides from MnO to NiO (Liu et al., 2020, J. Phys.: Condens. Matter 32, 015502). In our tests it is 0.7 eV too wide in TiO₂, whose shell is empty, and in LiCoO₂, whose cobalt has no moment, it is 6.5 eV where HSE06 gives 4.2.", "At each structure's end our DFT code searched for a lower electronic state, with the net spin free. The atoms were held in that search, so it can miss a state that is lower only once they have moved. For the states that count it found none more than 0.03 eV lower.", "With r²SCAN, VASP also relaxed the states that are stable or nearly so in a larger supercell, of 130 atoms whose images lie 12.7 Å apart, and corrected them likewise. That changed their energies by −0.07 eV at +1, −0.04 eV at −1, +0.16 eV at −2 and +0.22 eV at −3. DD-RSH-CAM wasn't run in that cell, and its energies at those charges are given the same changes. A still larger cell might move a level by up to as much again, either way. Any other charge takes the change of the nearest one that was repeated without a trapped carrier. Where its own hole is spread and not trapped, that state takes the change of the one without it.", "As the Fermi level rises through the gap, the defect's charge seems to go from +1 to −1, then −3. (+1/−1) isn't settled: at a charge of 0, its hole might trap itself in so polar a crystal, and no distortion that would trap it was calculated. Whatever that state's energy, the charges +1 and −1 cross 1.76 eV above the valence-band top and 3.43 eV below the conduction-band bottom, so the acceptor level is at least that deep. The charge of +1 may not be stable at all, since the state at a charge of 0 may lie lower. (−1/−3) lies 2.02 eV above the valence-band top and 3.17 eV below the conduction-band bottom. It takes more than one electron at once (negative U), and there the charge −2 lies 0.54 eV higher.", "Counting from the valence-band top, the study from r²SCAN's energies, in HSE06's gap of 4.0 eV, has (+1/−1) unsettled at 0.98 eV; (−1/−3) at 1.24 eV. That puts (−1/−3) 2.72 eV below HSE06's conduction-band bottom.", "At a charge of −3, it has 6 O at 2.34 Å, where Ti had 6 O at 1.82 to 2.22 Å.", "The defect's own relaxation in DD-RSH-CAM gained 0.59 eV at +1, 0.86 eV at 0, 0.43 eV at −1, 0.33 eV at −2 and 0.29 eV at −3.", "These further numbers aren't settled. By DD-RSH-CAM's own states, at +1, 0, −1, −2 and −3, (0/−1) lies 0.27 eV inside the valence band."]}, "run_times": ["HSE06 single point, with a search for lower states, in our DFT code (60 atoms): 247 s on 8 vCPUs (AMD EPYC).", "HSE06 relaxation, with a search for lower states, in our DFT code, 6 runs (60 atoms): 240 to 1,151 s each on 8 vCPUs (AMD EPYC, Intel Xeon).", "HSE06 band edges of the host in our DFT code (5 atoms): 7 s on 16 vCPUs (AMD EPYC).", "HSE06 relaxation of the host's own cell in our DFT code (5 atoms): 13 s on 8 vCPUs (AMD EPYC).", "HSE06 band edges of the host in our DFT code (5 atoms): 16 s on 8 vCPUs (Intel Xeon).", "DD-RSH-CAM single point, with a search for lower states, in our DFT code (60 atoms): 341 s on 8 vCPUs (AMD EPYC).", "DD-RSH-CAM relaxation, with a search for lower states, in our DFT code, 6 runs (60 atoms): 403 to 3,289 s each on 8 vCPUs (AMD EPYC, Intel Xeon).", "DD-RSH-CAM band edges of the host in our DFT code (5 atoms): 13 s on 16 vCPUs (AMD EPYC).", "DD-RSH-CAM relaxation of the host's own cell in our DFT code (5 atoms): 23 s on 8 vCPUs (AMD EPYC).", "DD-RSH-CAM band edges of the host in our DFT code (5 atoms): 83 s on 8 vCPUs (Intel Xeon).", "HSE06 single point of a reference in our DFT code, 2 runs (1 to 2 atoms): 16 to 37 s each on 8 vCPUs (AMD EPYC).", "r²SCAN single point, with a search for lower states, in our DFT code, 4 runs (60 atoms): 25 to 61 s each on 8 vCPUs (AMD EPYC, Intel Xeon).", "r²SCAN single point of a reference in our DFT code, 2 runs (1 to 2 atoms): 4 to 6 s each on 8 vCPUs (AMD EPYC)."]}